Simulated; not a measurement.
{"formula": "C14H6Br2S4", "space_group": "P2_1/c", "property": "refractive index and optical absorption", "method": {"name": "r²SCAN+rVV10 by independent particles, moved to HSE06's gap, without excitons, local fields, phonons or spin–orbit coupling", "program": "dft", "known_error": "In our tests on three crystals of molecules or rare-gas atoms the refractive index was 6 to 9% too high, partly because their relaxed cells are denser than the measured ones."}, "notes": ["Local fields, which are strong in a molecule or a molecular ion, would lower the index most along its bonds, and can halve the birefringence.", "The onsets rest on HSE06's gap, which is too narrow in such crystals, and leave out excitons, which lower a real edge and so take back much of that error, or reverse it. In our two tests, that gap lay 0.3 and 0.4 eV above the measured edge of absorption.", "Coordinates of k are in the reciprocal axes of the conventional cell."], "caution": "The crystal's structure or ground state is in some doubt; see the notes after the results.", "structure": {"cell": {"a": 3.868, "b": 11.759, "c": 15.354, "beta": 94.33}, "sites": [["C", "4e", 0.0082, 0.0184, 0.3773], ["C", "4e", 0.0413, 0.0206, 0.7095], ["C", "4e", 0.1347, 0.6237, 0.1117], ["C", "4e", 0.2229, 0.5554, 0.2647], ["C", "4e", 0.33, 0.5379, 0.3552], ["C", "4e", 0.441, 0.0556, 0.0007], ["C", "4e", 0.4956, 0.6081, 0.4175], ["H", "4e", 0.0547, 0.6015, 0.7684], ["H", "4e", 0.1322, 0.6745, 0.0531], ["H", "4e", 0.1514, 0.5279, 0.9293], ["S", "4e", 0.2534, 0.0962, 0.9006], ["S", "4e", 0.327, 0.6759, 0.207], ["Br", "4e", 0.3676, 0.241, 0.6005]], "relaxed_in": "r²SCAN+rVV10", "starting_structure": "a measured one from the Crystallography Open Database"}, "values": {"refractive_index_at_long_wavelengths": 2.2, "electronic_permittivity": 4.84, "refractive_index_at_589_nm": 2.61, "refractive_index_at_589_nm_by_polarisation": {"at 15° from a": 1.79, "along b": 2.25, "at 19° from c": 3.48}, "birefringence_at_long_wavelengths": 0.896, "birefringence_at_589_nm": 1.689, "abbe_number": null, "onset_of_direct_absorption_at_1_per_μm_eV": 2.53, "onset_above_band_gap_eV": 0.15, "onset_of_direct_absorption_at_10_per_μm_eV": 2.53, "direct_absorption_at_589_nm_per_μm": 0, "efficiency_of_an_ideal_solar_cell_0.5_μm_thick_by_direct_absorption_percent": 9.7}, "ground_state": {"method": "r²SCAN+rVV10", "program": "dft", "energy_above_hull_meV_per_atom": 237, "magnetic_order": "none"}, "notes_on_the_results": {"notes": ["Every transition is moved up by 0.52 eV, which makes the least direct gap 2.53 eV, as in HSE06. The band gap in HSE06 is 2.38 eV, and without phonons nothing is absorbed between the two.", "The transition across r²SCAN+rVV10's least direct gap, at a point near k = (0, 0.39, 0), is allowed: its Kane energy 2|p|²/m is 1.80 eV, as a mean over polarisations. Several states lie at each end, and the Kane energy is summed over those at one end.", "Some polarisation reaches 1 per μm at 2.53 eV, and at 3.69 eV all of them do, a spread of 1.16 eV. The first polarisation lies at 27° from c and the last at 24° from c, 51° apart. In between, the strongest absorption falls back to 0.96 per μm, at 3.42 eV.", "Up to 10 eV, the mean ε₂, smoothed by 0.1 eV, has 8 peaks, of which the lowest in energy and the most prominent are 9.3 at 2.7 eV, 1.9 at 3.8 eV, 2.2 at 4.3 eV and 4.8 at 8.3 eV.", "The mean index rises by 2.0678 from 656 to 486 nm, for an Abbe number of 0.8, which doesn't count, since the crystal absorbs at or near those wavelengths.", "Sunlight (AM1.5G) offers 7.8 mA/cm² above the band gap of 2.38 eV, of which a film 500 nm thick on a mirror, with no reflection at its front, absorbs 5.1 by direct transitions. With only the radiative loss of a perfect absorber with that gap, a film's efficiency would be 9.7%.", "The remaining notes are on the crystal's structure and ground state.", "In our tests on crystals of molecules, so narrow a gap in r²SCAN+rVV10 was typically 25 to 40% narrower than HSE06's, which may itself be too narrow."]}, "run_times": {"this_property": ["HSE06 single point with band energies (52 atoms, 12 k-points, bands at 5 k-points): 40 s on 32 vCPUs (Intel Xeon).", "r²SCAN+rVV10 single point with independent-particle optics (52 atoms, 28 k-points, 251 bands, k·p interpolation between the k-points): 58 s on 16 vCPUs (Intel Xeon).", "r²SCAN+rVV10 single point with independent-particle optics (52 atoms, 28 k-points, 1 k-point for the optics, 73 empty bands): 36 s on 16 vCPUs (Intel Xeon).", "Together these used 46 vCPU-minutes."]}}